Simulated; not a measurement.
{"material": "amorphous SiO₂/largely crystalline HfO₂ with an oxide layer of 50% Dy and 50% Sn", "family": "dipole layers between amorphous silica and largely crystalline hafnia", "design": {"dopant": "Sn", "codopant": "Dy", "share": 50}, "added_cations_1e14_per_cm2": {"Dy": 3.63, "Sn": 3.63}, "method": "Learned potentials made this structure. NEP89 quenched the two films, and PET-MAD relaxed them, and then, with every mass set to 25 u, melted the middle of the stack at 5000 K, held it at 3200 K for 4.5 ps, cooled it to 1400 K in 9 ps and then to 100 K, and relaxed it. r²SCAN in our DFT code at 500 eV (PAW, Γ point, dipole correction) then relaxed it for up to 12 steps, towards 0.12 eV/Å. Atoms tagged 0 stayed where the potentials put them, and those tagged 2 moved as one body. The undoped stacks' and crystalline oxides' values were calculated beforehand in our DFT code, with the same PAW files. A threshold shift is the vacuum step of a blank, which is the same stack with a layer of HfO₂, less this stack's. The learned potential is poor for open 4f shells, so it melted Y in place of Dy, and only the DFT relaxation tells the two apart. There Dy is trivalent, with its 4f electrons held in the core, so their levels are left out of the gap.", "check_against_measurements": "This method missed its check: for six elements, differences between mean shifts were 0.32 V off, where 0.25 was allowed and predicting no change gives 0.44. That supports a large change's direction, and not its size. The other quantities are unchecked. Measured with Dy alone, in other stacks: about −0.25 V from a 1 nm cap, of which an unknown share reached the interface (Van Elshocht et al., Journal of Vacuum Science and Technology B 27, 209, 2009). No measured shift was compared for Sn.", "limits": "There is no silicon channel, gate metal or fixed charge, and the layer was put at the interface by hand. The potentials have no explicit long-range electrostatics. PET-MAD's energies favour large dipoles more than r²SCAN's do, so it probably exaggerates differences between layers. The slab's free faces can set its gap. The melt's height is fixed by an assumed volume for each oxide, which the added thickness mostly repeats.", "note": "This is one small glass. Its step scatters from glass to glass by 0.6 to 1.2 V, depending on the layer, so only the mean of many is a prediction. A state's shares are as our DFT code divides it among the atoms, and another division would give other shares.", "caution": "Some of these results are doubtful; see the notes after them.", "zero_of_the_shifts": "The blank only adds HfO₂ to HfO₂, which should shift nothing, yet its vacuum step lies 0.26 ± 0.05 V from that of the stack with no layer, for an unknown cause. So the zero of these shifts is unsure by about that much, and those from the blank were mostly more negative than the measured ones. This layer's mean shift is negative from the blank and positive from the stack with no layer, so the calculation doesn't show which way it moves a threshold.", "threshold_shift_of_all_cells_V": {"mean": -0.231, "standard_error": 0.069, "cells": 121, "mean_from_the_stack_with_no_layer": 0.03}, "r2SCAN": {"vacuum_step_hafnia_less_silica_eV": -0.274, "slab_gap_eV": 1.406, "highest_filled_state_shares": {"Si": 0.0, "O": 0.95, "Hf": 0.04, "Dy": 0.0, "Sn": 0.0}, "lowest_empty_state_shares": {"Si": 0.05, "O": 0.56, "Hf": 0.01, "Dy": 0.01, "Sn": 0.37}, "threshold_shift_V": -1.352, "largest_force_left_eV_per_angstrom": 0.706, "dopants": {"Dy": {"effective_coordination_number": 5.43, "oxygen_bond_angstrom": 2.257, "share_of_its_oxygens_on_Si": 0.45, "share_of_its_oxygens_on_Hf": 0.5}, "Sn": {"effective_coordination_number": 5.06, "oxygen_bond_angstrom": 2.046, "share_of_its_oxygens_on_Si": 0.33, "share_of_its_oxygens_on_Hf": 0.56}}, "Si_O_Si_bridges": 41, "oxygens_on_one_Si": 14, "O_O_bonds": 0}, "structure_from_the_learned_potentials": {"cell_angstrom": [10.5, 10.5, 29.0], "elements": "Si Si O O Si O O Si O Si Si Si O O O O Si Si O O O O Si O O O O O Si O Si O O O O O Si O Si O Si O O O O O O O O O Si O Si Si Si Si O Si O O O O O Si Si O O O O O O Si O O O O O O Hf O O O O O Hf O O Hf O Hf O O Hf O O O Hf Hf O Hf Hf O O Hf O O O O Hf Hf O Hf Hf Hf O O O O Hf O O O O O O O Hf O Hf Hf O O Hf O O O O Hf Hf Hf O Hf O O Dy Sn O O O O O O Dy O Sn O O Dy Sn O Sn Dy O O O O", "tags": "1001111011100101110100101010010110101001110001111110100011100001001110101122122121122222211111211212222112122221212111122211111121222121212111221111111111111111111111", "positions_angstrom": [[8.073, 3.618, 14.226], [10.06, 7.42, 6.289], [2.42, 7.739, 7.428], [3.622, 8.066, 9.726], [1.86, 0.549, 14.94], [0.637, 3.481, 9.416], [6.421, 5.913, 9.906], [6.4, 3.985, 6.836], [5.789, 10.232, 10.737], [2.44, 0.254, 12.104], [8.423, 2.569, 11.342], [7.18, 6.887, 5.983], [9.618, 8.591, 7.341], [1.596, 0.886, 13.341], [2.889, 2.609, 8.352], [0.5, 9.604, 9.883], [0.64, 3.456, 11.041], [7.648, 5.029, 9.463], [6.654, 5.325, 5.893], [0.544, 7.192, 10.734], [2.307, 5.9, 5.632], [6.117, 7.909, 5.252], [3.623, 4.005, 11.687], [0.992, 3.598, 6.826], [4.104, 4.179, 10.048], [8.722, 7.001, 5.423], [8.821, 6.683, 12.102], [6.251, 1.048, 8.4], [8.091, 9.01, 7.706], [3.604, 5.541, 12.175], [3.432, 8.661, 8.278], [2.121, 3.322, 11.642], [10.126, 7.002, 14.497], [0.709, 1.144, 8.273], [7.829, 1.246, 10.641], [4.889, 4.062, 7.405], [9.819, 6.139, 10.946], [2.571, 5.163, 8.106], [4.986, 8.916, 5.877], [2.018, 9.394, 15.078], [1.572, 0.152, 9.243], [10.071, 8.867, 12.483], [0.806, 8.001, 5.385], [0.138, 6.085, 7.05], [6.625, 2.439, 6.254], [2.194, 0.843, 10.606], [7.899, 8.352, 13.92], [0.03, 4.843, 11.568], [10.034, 2.335, 11.474], [9.036, 5.916, 9.554], [0.601, 8.713, 11.235], [2.778, 10.134, 8.27], [9.218, 7.697, 13.321], [1.266, 2.675, 8.161], [3.678, 4.028, 8.472], [6.469, 0.862, 6.775], [2.023, 9.152, 11.96], [5.37, 9.882, 12.275], [7.995, 3.806, 10.451], [7.447, 4.266, 8.035], [7.717, 10.283, 6.719], [4.834, 8.659, 7.484], [3.55, 8.438, 5.191], [6.905, 0.303, 9.726], [1.484, 5.181, 6.88], [7.299, 7.582, 7.469], [4.549, 3.1, 12.641], [7.81, 9.548, 9.199], [3.409, 1.007, 15.295], [5.354, 0.035, 5.85], [3.908, 7.528, 15.164], [2.321, 7.546, 5.813], [8.558, 4.2, 17.053], [4.673, 6.954, 17.836], [3.606, 4.361, 23.758], [6.051, 7.855, 23.806], [7.738, 0.884, 20.177], [6.371, 6.104, 21.994], [7.488, 0.856, 22.274], [8.807, 0.315, 15.643], [3.65, 6.1, 21.798], [10.463, 9.764, 18.114], [2.471, 7.931, 20.104], [8.904, 9.603, 21.797], [7.488, 4.355, 22.28], [8.858, 7.856, 23.755], [3.605, 0.856, 23.749], [2.239, 7.853, 22.276], [6.046, 0.851, 23.799], [1.311, 4.228, 18.279], [7.679, 9.605, 18.271], [2.542, 2.579, 18.234], [9.163, 9.616, 19.685], [5.142, 9.632, 18.214], [8.852, 0.858, 23.75], [3.991, 0.262, 12.539], [9.654, 5.431, 15.863], [10.152, 6.103, 23.383], [2.425, 0.749, 20.136], [2.239, 4.355, 22.28], [4.904, 9.601, 23.377], [6.37, 2.606, 21.992], [1.124, 9.604, 21.996], [6.714, 4.082, 17.97], [7.95, 5.194, 14.504], [6.05, 4.35, 23.809], [10.452, 2.448, 18.023], [8.898, 2.609, 21.798], [4.902, 6.102, 23.385], [2.236, 0.855, 22.278], [3.649, 2.611, 21.799], [8.973, 6.119, 19.48], [7.491, 7.853, 22.279], [4.004, 2.731, 19.628], [1.12, 6.103, 21.989], [10.296, 0.892, 19.988], [5.022, 4.543, 19.371], [10.166, 7.788, 19.863], [9.124, 2.575, 19.67], [8.856, 4.361, 23.755], [3.652, 9.601, 21.793], [1.119, 2.604, 21.988], [5.593, 4.622, 16.3], [5.018, 7.871, 20.097], [2.579, 4.339, 20.17], [10.272, 4.459, 19.612], [1.219, 0.829, 18.43], [7.735, 7.846, 20.166], [10.151, 9.603, 23.385], [3.778, 6.168, 19.613], [0.801, 7.851, 23.805], [0.795, 0.855, 23.807], [4.901, 2.604, 23.384], [7.928, 2.084, 17.985], [0.799, 4.351, 23.806], [7.737, 4.178, 19.978], [3.608, 7.854, 23.748], [3.787, 9.628, 19.743], [10.15, 2.604, 23.382], [6.386, 7.96, 18.601], [4.969, 0.884, 19.968], [9.298, 2.097, 16.282], [6.375, 9.602, 21.986], [8.898, 6.106, 21.797], [4.813, 6.823, 10.936], [2.176, 7.528, 13.937], [0.851, 4.599, 16.38], [2.597, 9.735, 17.983], [6.412, 8.148, 16.252], [5.929, 0.368, 16.127], [9.635, 3.354, 14.722], [5.408, 2.465, 18.068], [4.068, 9.559, 16.27], [5.153, 8.33, 12.457], [7.283, 9.729, 15.156], [7.781, 2.906, 12.787], [9.866, 6.525, 17.621], [1.093, 7.882, 18.252], [6.425, 0.748, 18.428], [7.235, 6.133, 18.286], [5.326, 6.479, 15.994], [5.246, 1.939, 14.343], [6.274, 0.076, 13.471], [0.85, 1.168, 16.044], [7.222, 2.634, 15.211], [2.278, 5.996, 18.241]]}, "structure_after_r2SCAN": {"cell_angstrom": [10.5, 10.5, 29.0], "elements": "Si Si O O Si O O Si O Si Si Si O O O O Si Si O O O O Si O O O O O Si O Si O O O O O Si O Si O Si O O O O O O O O O Si O Si Si Si Si O Si O O O O O Si Si O O O O O O Si O O O O O O Hf O O O O O Hf O O Hf O Hf O O Hf O O O Hf Hf O Hf Hf O O Hf O O O O Hf Hf O Hf Hf Hf O O O O Hf O O O O O O O Hf O Hf Hf O O Hf O O O O Hf Hf Hf O Hf O O Dy Sn O O O O O O Dy O Sn O O Dy Sn O Sn Dy O O O O", "tags": "1001111011100101110100101010010110101001110001111110100011100001001110101122122121122222211111211212222112122221212111122211111121222121212111221111111111111111111111", "positions_angstrom": [[7.962, 3.508, 14.033], [10.06, 7.42, 6.289], [2.42, 7.739, 7.428], [3.609, 8.047, 9.717], [1.895, 0.262, 14.691], [0.612, 3.449, 9.421], [6.397, 5.904, 9.857], [6.4, 3.985, 6.836], [5.793, 10.048, 10.67], [2.477, 0.096, 11.983], [8.31, 2.52, 11.286], [7.18, 6.887, 5.983], [9.618, 8.591, 7.341], [1.565, 0.704, 13.146], [2.889, 2.609, 8.352], [0.514, 9.512, 9.704], [0.518, 3.417, 11.038], [7.634, 5.023, 9.438], [6.654, 5.325, 5.893], [0.578, 7.094, 10.607], [2.307, 5.9, 5.632], [6.117, 7.909, 5.252], [3.389, 4.106, 11.773], [0.992, 3.598, 6.826], [3.948, 4.337, 10.136], [8.722, 7.001, 5.423], [8.828, 6.76, 11.969], [6.251, 1.048, 8.4], [8.091, 9.01, 7.706], [3.171, 5.754, 12.197], [3.432, 8.661, 8.278], [1.987, 3.308, 11.688], [10.85, 6.858, 13.776], [0.709, 1.144, 8.273], [7.776, 1.199, 10.573], [4.889, 4.062, 7.405], [9.791, 6.11, 10.84], [2.571, 5.163, 8.106], [4.986, 8.916, 5.877], [2.089, 9.086, 14.596], [1.553, 0.124, 9.171], [10.118, 8.919, 12.237], [0.806, 8.001, 5.385], [0.138, 6.085, 7.05], [6.625, 2.439, 6.254], [2.137, 0.754, 10.558], [8.522, 8.094, 14.253], [-0.068, 4.824, 11.534], [9.922, 2.31, 11.478], [9.014, 5.909, 9.459], [0.625, 8.63, 11.021], [2.778, 10.134, 8.27], [9.521, 7.689, 13.12], [1.266, 2.675, 8.161], [3.678, 4.028, 8.472], [6.469, 0.862, 6.775], [2.09, 8.912, 11.808], [5.36, 9.74, 12.215], [7.996, 3.812, 10.428], [7.447, 4.266, 8.035], [7.717, 10.283, 6.719], [4.834, 8.659, 7.484], [3.55, 8.438, 5.191], [6.873, 0.232, 9.695], [1.484, 5.181, 6.88], [7.299, 7.582, 7.469], [4.386, 3.371, 12.759], [7.826, 9.513, 9.199], [3.42, 0.702, 15.079], [5.354, 0.035, 5.85], [3.652, 7.024, 14.834], [2.321, 7.546, 5.813], [8.68, 3.952, 16.724], [4.63, 6.656, 17.309], [3.555, 4.021, 23.27], [6.0, 7.516, 23.317], [7.702, 0.486, 19.661], [6.32, 5.764, 21.505], [7.437, 0.516, 21.785], [8.846, 0.233, 15.159], [3.599, 5.76, 21.309], [10.446, 9.423, 17.656], [2.463, 7.595, 19.621], [8.854, 9.263, 21.308], [7.437, 4.015, 21.791], [8.808, 7.516, 23.266], [3.554, 0.516, 23.26], [2.188, 7.513, 21.787], [5.995, 0.511, 23.31], [1.334, 3.893, 17.882], [7.684, 9.251, 17.611], [2.555, 2.242, 17.764], [9.132, 9.279, 19.188], [5.158, 9.283, 17.802], [8.801, 0.518, 23.262], [4.015, 0.19, 12.382], [9.668, 5.178, 15.562], [10.102, 5.763, 22.894], [2.403, 0.399, 19.657], [2.188, 4.015, 21.791], [4.853, 9.262, 22.889], [6.319, 2.266, 21.503], [1.074, 9.264, 21.507], [6.712, 3.74, 17.529], [7.877, 5.096, 14.296], [5.999, 4.011, 23.321], [10.49, 2.175, 17.654], [8.847, 2.269, 21.309], [4.85, 5.762, 22.897], [2.185, 0.516, 21.79], [3.598, 2.272, 21.31], [8.957, 5.811, 19.017], [7.44, 7.513, 21.791], [3.992, 2.412, 19.16], [1.069, 5.763, 21.5], [10.246, 0.55, 19.516], [5.02, 4.231, 18.866], [10.146, 7.451, 19.421], [9.129, 2.27, 19.243], [8.806, 4.021, 23.267], [3.601, 9.261, 21.304], [1.068, 2.264, 21.5], [5.374, 4.187, 15.798], [5.004, 7.499, 19.606], [2.568, 4.007, 19.671], [10.254, 4.192, 19.166], [1.201, 0.491, 17.991], [7.7, 7.526, 19.634], [10.1, 9.263, 22.896], [3.753, 5.837, 19.15], [0.75, 7.512, 23.317], [0.744, 0.516, 23.318], [4.85, 2.264, 22.896], [7.944, 1.809, 17.565], [0.748, 4.012, 23.317], [7.698, 3.872, 19.462], [3.557, 7.514, 23.259], [3.763, 9.293, 19.29], [10.099, 2.264, 22.894], [6.357, 7.62, 18.116], [4.937, 0.584, 19.471], [9.361, 1.929, 15.922], [6.324, 9.262, 21.497], [8.847, 5.766, 21.308], [4.756, 6.729, 10.815], [2.328, 7.369, 13.441], [0.831, 4.276, 15.96], [2.593, 9.378, 17.509], [6.188, 7.883, 15.65], [5.93, 0.156, 15.868], [9.554, 3.2, 14.304], [5.395, 2.16, 17.558], [4.098, 9.191, 15.896], [4.945, 8.199, 12.417], [7.36, 9.512, 15.067], [7.486, 2.798, 12.649], [9.838, 6.35, 17.138], [1.115, 7.569, 17.843], [6.417, 0.444, 18.009], [7.176, 5.812, 17.675], [5.308, 6.084, 15.522], [5.182, 1.988, 14.505], [6.322, -0.179, 13.376], [0.867, 0.826, 15.77], [7.23, 2.533, 15.119], [2.272, 5.675, 17.759]]}, "notes_on_the_results": {"known_limit": "Where our DFT code holds a lanthanide's 4f shell in the core, it uses pslibrary's PAW files with an added f projector. That projector was set by agreement with VASP, so a repeat in VASP isn't wholly independent. "}, "run_times": ["melt and quench of 2 cells with the learned potential PET-MAD, 64 runs (166 atoms): 2,540 to 7,335 s each on 4 vCPUs (AMD EPYC, Intel Xeon).", "r²SCAN relaxation in our DFT code, 127 runs (166 atoms): 110 to 2,167 s each on 16 vCPUs (AMD EPYC, Intel Xeon).", "HSE06 single point in our DFT code, 3 runs (166 atoms): 571 to 743 s each on 16 vCPUs (AMD EPYC)."]}